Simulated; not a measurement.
{"formula": "SrLa2Al2O7", "space_group": "I4/mmm", "property": "point defect", "of": {"defect": "V on Al's site"}, "method": {"name": "r²SCAN supercell at one k-point, searched from several starting structures in PBEsol, relaxed in VASP, given its energies by single points in our DFT code, corrected for its size, and set against HSE06's band edges", "program": "VASP 6.6.1 for the supercells' structures, with our DFT code for their energies, our DFT code for the band edges and the permittivity, and pydefect 0.10.1 for the correction", "known_error": "Twenty-nine levels of Ti to Cu, nearly all in tetrahedral semiconductors, were 0.2 eV from measured ones on average, but both in gaps of over 3.5 eV were 0.8 too high; formation energies were 0.5 eV off for Schottky and Frenkel pairs, nearly all in halides, and a like calculation of neutral oxygen vacancies was 0.8 eV off. All those tests but the oxygen vacancies' had VASP's energies for the supercells, and not our DFT code's. The cells weren't relaxed again in our DFT code, which would usually change the energies only slightly. A capture's relaxation and emission peak are more sensitive to that."}, "notes": ["Charges from +2 to −2 were calculated, in a supercell of 108 atoms whose images lie 11.3 Å apart. There, at one mean-value k-point, away from Γ, VASP relaxed 27 defect structures with PBEsol, and then, with r²SCAN, the best at each charge that the defect held. A relaxation stops, often at its first step in the second functional, once it is predicted to gain under 4 meV more in the first or 8 meV in the second, and that gain is counted. One that runs out of steps may have up to 50 meV left. The size correction (after Kumagai and Oba) uses a static permittivity of 20 to 26 by axis.", "The remaining notes are on the crystal's structure and ground state.", "The gap in r²SCAN is typically 20 to 30% too narrow, by our tests."], "caution": "Some of these results are doubtful; see the notes after them.", "values": {"host_band_gap_eV": 4.38, "stable_charges": [2, 1, 0], "transition_levels": [{"charges": "+2/+1", "above_valence_band_eV": 2.17, "below_conduction_band_eV": 2.2}, {"charges": "+1/0", "above_valence_band_eV": 2.92, "below_conduction_band_eV": 1.45}], "formation_energy_with_fermi_level_at_valence_band_top_eV": {"+2": -4.95, "+1": -2.77, "0": 0.15}, "formation_energy_with_fermi_level_in_mid_gap_eV": -0.59, "growth_for_these_energies": {"favours_the_defect": "most", "chemical_potentials_from_elements_at_0_K_eV": {"V": -0.03, "Al": -1.62}, "in_equilibrium_with": ["the phases into which the crystal would decompose, in its place", "solid SrLaAlO₄ from our own calculations", "solid SrLaVO₄ from the Materials Project"]}, "unpaired_electrons": {"+2": 0, "+1": 1, "0": 2}, "capture_of_a_carrier": {"charge_before": 2, "captures": "electron", "zero_phonon_line_eV": 2.2, "relaxation_energy_eV": 0.98, "mean_phonon_energy_meV": 79, "huang_rhys_factor": 12.3, "classical_barrier_to_nonradiative_capture_eV": 0.39, "emission_peak_if_radiative_eV": 1.23, "emission_width_at_300_K_eV": 0.69}}, "structure": {"cell": {"a": 3.751, "c": 20.582}, "sites": [["Sr", "2a", 0, 0, 0], ["La", "4e", 0, 0, 0.1801], ["Al", "4e", 0, 0, 0.4107], ["O", "2b", 0, 0, 0.5], ["O", "4e", 0, 0, 0.2992], ["O", "8g", 0, 0.5, 0.099]], "relaxed_in": "r²SCAN", "starting_structure": "a calculated one from the Materials Project"}, "ground_state": {"method": "r²SCAN", "program": "our DFT code", "energy_above_hull_meV_per_atom": 8, "magnetic_order": "none"}, "notes_on_the_results": {"notes": ["Aligned by the mean electrostatic potential, HSE06's valence-band top lies 0.78 eV below r²SCAN's, and its conduction-band bottom 0.28 eV above r²SCAN's, whose gap is 3.31 eV with the supercell's settings. Unless it is said below, a deep level stays put while those edges move, so its depth changes by that edge's shift.", "The formation energies and levels are from single points in our DFT code with r²SCAN, at the same k-point, on the structures that VASP relaxed: the perfect cell's and the defect's at charges of +2, +1 and 0. The elements' energies are our DFT code's too, as the chemical potentials are. The structures, the spins, the orbitals that decide which states count and the relaxation that follows a capture are VASP's. So are r²SCAN's own gap and band edges above. Any other structure's energy is VASP's, plus the two codes' difference at the nearest of those charges.", "At a charge of +2, it has 5 O at 1.76 to 1.86 Å, where Al had 5 O at 1.84 to 1.89 Å. At a charge of +1, with one unpaired electron and 87% of the atoms' spin on one V, it has 6 O at 1.87 to 2.18 Å, where Al had 6 O at 1.84 to 2.29 Å. At a charge of 0, with two unpaired electrons and 95% of the atoms' spin on one V, it has 6 O at 1.96 to 2.18 Å, where Al had 6 O at 1.84 to 2.29 Å.", "These energies put the crystal 8 meV per atom above its competing phases of other formulas, which is within the functional's error, so it is taken as level with them, which narrows the chemical potentials' range or fixes them.", "At a charge of +2 the defect can capture an electron from the conduction-band bottom, which frees 2.20 eV. The atoms then move, by 1.9 amu^½ Å in mass-weighted distance, and give 0.98 eV to phonons, so the emission peaks at 1.23 eV. Of that relaxation, 0.36 eV is the correction for the cell's size, mostly for the ions' polarisation beyond it. The motion and its forces are only those within the cell. By the forces that set off that motion, the phonons' mean energy is 79 meV, and so the Huang–Rhys factor is 12. That makes the band 0.66 eV wide at half its height in the cold, and 0.69 eV at 300 K. The two states' parabolas cross 0.39 eV up, which is the classical barrier to capture without light. Any error in HSE06's gap passes into these energies. Stiff modes rule the phonons' mean energy, so the Huang–Rhys factor is a lower bound. This isn't the light of a transition within V's own d or f shells, which wasn't calculated. In our tests in GaN, this method's emission peaks were 0.15 to 0.9 eV too low.", "At a charge of 0 and −2 at least one starting structure didn't settle, or rearranged the whole cell, and is left out. Where V has a partly filled d or f shell, its levels are less sure, since r²SCAN misplaces such a shell. Much of the conduction-band bottom lies on La, whose 4f levels r²SCAN misplaces, so the defect's levels are less sure than usual.", "O₂ is taken as no richer than at 1000 K and 1 bar, and all else is at 0 K. With the Fermi level less than 2.77 eV above the valence-band top its energy is below zero, so it would form until it had pushed the Fermi level back.", "Only the nearest neighbours are listed, so longer bonds may be left out. HSE06 often makes so wide a gap too narrow, by a few tenths of an eV or, in the widest, by over 2 eV, so levels may lie further from one edge or both than is given, and one just inside the true gap may be missed. The edges' error also passes into the formation energies of charged states, and of those with a shallow or localised carrier."]}, "run_times": {"this_property": ["Our DFT code, r²SCAN single point (12 atoms, 72 k-points): 7 s on 4 vCPUs (Intel Xeon Platinum 8488C).", "Our DFT code, HSE06 single point with band energies (12 atoms, 49 k-points, bands at 4 k-points): 49 s on 16 vCPUs (AMD EPYC).", "Our DFT code, r²SCAN single point with band energies (12 atoms, 144 k-points, bands at 4 k-points): 8 s on 4 vCPUs (Intel Xeon).", "Our DFT code, r²SCAN DFPT Γ-point phonons, permittivity and Born charges with their ground state (12 atoms, 72 k-points, further k-points of its own for the field's response): 82 s on 4 vCPUs (Intel Xeon Platinum 8124M).", "pydefect, finite-size charge corrections, 24 runs: 2 to 4 s each on 4 vCPUs, summing to 58 s.", "Our DFT code, r²SCAN single point, 4 runs (108 atoms, 1 k-point): from 49 s (charged cell) to 2.2 min (spin-polarised, charged cell) on 4 vCPUs (Intel Xeon), summing to 5.5 min.", "Its runs, timed or not, include those on the perfect crystal, and any on an element, but not those behind its hull of competing phases."]}}